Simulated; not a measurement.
{"material": "amorphous Si₇₅Zr₂₅ oxynitride with 70% N", "family": "silicate glasses and oxynitrides", "design": {"base": "Si", "second": "Zr", "second_percent": 25, "third": null, "third_percent": 0, "fourth": null, "fourth_percent": 0, "nitrogen": 70}, "nominal_atomic_percent": {"N": 41.79, "O": 17.91, "Si": 30.22, "Zr": 10.07}, "method": "One cell of this glass, which learned potentials quenched from the melt and DFT then relaxed. One cell's values scatter about the glass's. Springs kept the hot anions from pairing. So fast a quench leaves more disorder than a real glass has, and the composition may really crystallise or unmix. VASP then calculated the cells in r²SCAN+rVV10 at one k-point, without spin. A cell counts as relaxed if no force is over 0.15 eV/Å. A learned potential proposes how the ions follow a strain or a field, and directions in which it slides are pinned. That can leave one cell's modulus a fifth too high. The moduli are Voigt's averages, an upper bound. Neighbours are counted within 1.32 times the cation's usual distance to its three nearest anions, and their means are over the cations. The mean bond length averages each kind of bond's median. The formation energy is from the elements' crystals and molecules, whose runs had their own cutoff and k-meshes, with no correction. The electrons' responses are plain r²SCAN's. The spectrum is of independent electrons on a finer mesh, with the empty bands raised by HSE06's shift. Tauc's line is fitted where α is 30,000 to 200,000 per cm, and no gap is given where it ends well below the cells' lowest transitions. The index is at 633 nm, from ε∞ in a finite field, with that spectrum's dispersion.", "check_against_measurements": {"summary": "Against measurements on dense films and bulk glasses of oxides and oxynitrides, this method's mean error, and its root-mean-square error in a change, were: density 1% low and 5% (45 cases); Young's modulus 18% low and 21% (29 cases); index 1% high and 3% (34 cases); dielectric constant κ 3% low and 37% (76 cases); Tauc gap 13% low and 23% (31 cases, and 1 with no value). Over amorphous materials of all sorts, they were 1% high and 2% for 50 bond lengths, and 1% high and 13% for 53 coordination numbers. No formation energy or thermal conductivity was compared.", "properties": {"density": {"bar": "met", "least_change_taken_as_resolved": "12%"}, "Young's modulus": {"bar": "missed, with an error in a change of 21% (23% among films), against a bar of 11% and 64% for predicting no change", "least_change_taken_as_resolved": "26%"}, "refractive index": {"bar": "missed, with an error in a change of 4.1% among films, against a bar of 3.5% and 19% for predicting no change", "least_change_taken_as_resolved": "7%"}, "dielectric constant κ": {"bar": "missed, with an error in a change of 37% (45% among films), against a bar of 15% and 90% for predicting no change", "least_change_taken_as_resolved": "57%"}, "Tauc gap": {"bar": "missed, with an error in a change of 23%, against a bar of 9% and 39% for predicting no change", "least_change_taken_as_resolved": "26%"}, "mean bond length": {"bar": "missed, with an error in a change of 2.7% among films, against a bar of 2% and 22% for predicting no change", "least_change_taken_as_resolved": "4%"}, "mean coordination number": {"bar": "missed, with an error in a change of 13% (15% among films), against a bar of 10% and 69% for predicting no change", "least_change_taken_as_resolved": "17%"}}}, "atoms_in_the_cell": {"N": 40, "O": 18, "Si": 29, "Zr": 10}, "density_g_per_cm3": 3.64, "youngs_modulus_gpa": 170.837, "mean_coordination": 4.436, "mean_bond_length_angstrom": 1.871, "formation_energy_ev_per_atom": -1.759, "bulk_modulus_gpa": 121.954, "shear_modulus_gpa": 67.443, "failures": [], "structure_from_the_learned_potential": {"cubic_cell_side_angstrom": 10.564, "positions_angstrom": {"N": [[5.857, 0.876, 3.574], [1.278, 2.103, 9.065], [2.297, 4.04, 2.209], [8.125, 2.84, 2.316], [2.063, 6.983, 1.224], [5.371, 2.576, 6.521], [9.718, 6.149, 6.338], [6.979, 5.118, 6.514], [5.638, 0.759, 0.332], [4.459, 0.969, 8.303], [0.03, 5.543, 1.967], [7.56, 7.115, 4.903], [8.592, 4.569, 4.248], [10.228, 1.805, 6.37], [0.53, 9.526, 1.867], [8.659, 8.947, 10.544], [9.832, 9.541, 5.661], [2.165, 6.025, 6.383], [1.475, 4.697, 10.129], [2.512, 2.163, 6.53], [7.71, 7.439, 8.043], [9.841, 0.819, 0.687], [6.429, 9.344, 5.478], [0.518, 4.092, 7.608], [3.314, 2.267, 3.9], [2.834, 6.387, 3.627], [4.046, 9.14, 9.844], [2.994, 1.029, 1.443], [4.567, 6.633, 8.081], [9.365, 5.674, 9.075], [0.693, 1.969, 2.744], [9.205, 0.449, 3.569], [6.472, 9.806, 8.61], [3.426, 3.929, 8.193], [1.024, 9.643, 9.885], [0.78, 4.353, 4.797], [4.185, 8.019, 5.359], [5.959, 3.672, 4.137], [4.419, 5.07, 5.821], [1.325, 0.247, 4.843]], "O": [[9.042, 7.86, 2.542], [2.184, 7.467, 8.866], [7.793, 0.974, 6.495], [1.7, 9.335, 7.128], [6.871, 7.32, 0.681], [3.83, 8.627, 2.371], [6.939, 5.306, 2.234], [1.383, 8.049, 4.794], [4.637, 6.204, 1.408], [8.11, 3.121, 7.983], [5.12, 2.756, 1.931], [9.755, 3.33, 10.106], [7.067, 9.319, 2.454], [6.286, 4.984, 10.201], [3.678, 2.925, 10.44], [10.285, 8.107, 8.195], [3.999, 0.182, 5.428], [9.368, 1.032, 8.743]], "Si": [[2.726, 1.172, 5.173], [10.14, 0.619, 5.072], [8.817, 1.793, 7.39], [5.067, 2.351, 3.534], [10.415, 0.584, 2.347], [8.285, 5.694, 5.437], [3.597, 5.395, 7.276], [7.626, 8.737, 9.111], [1.009, 2.452, 7.316], [10.275, 1.802, 9.88], [7.357, 4.059, 3.196], [2.792, 7.149, 5.157], [6.162, 5.859, 0.974], [5.164, 10.503, 9.478], [2.453, 3.419, 9.522], [10.559, 4.498, 9.235], [3.992, 2.413, 7.497], [0.941, 9.361, 5.691], [1.165, 8.694, 8.529], [7.908, 8.3, 1.452], [10.219, 9.734, 0.291], [3.474, 7.005, 2.182], [2.283, 2.322, 2.408], [3.761, 7.764, 8.958], [5.779, 4.055, 5.793], [4.418, 1.818, 0.787], [1.534, 5.244, 1.187], [0.59, 5.174, 6.267], [9.33, 6.87, 7.865]], "Zr": [[7.273, 1.058, 2.062], [4.972, 9.537, 4.045], [10.185, 3.838, 3.11], [5.893, 0.477, 6.717], [8.178, 9.004, 4.455], [0.534, 7.355, 2.72], [2.58, 9.644, 0.868], [5.967, 7.321, 6.276], [7.468, 4.869, 8.602], [2.771, 4.435, 4.378]]}}, "structure_relaxed_by_dft": {"cubic_cell_side_angstrom": 10.551, "positions_angstrom": {"N": [[5.875, 0.881, 3.596], [1.275, 2.103, 9.063], [2.313, 4.045, 2.208], [8.125, 2.843, 2.303], [2.075, 6.981, 1.208], [5.356, 2.574, 6.486], [9.702, 6.154, 6.329], [6.966, 5.118, 6.498], [5.654, 0.755, 0.322], [4.473, 0.973, 8.289], [0.034, 5.541, 1.959], [7.54, 7.098, 4.881], [8.592, 4.55, 4.246], [10.212, 1.816, 6.376], [0.532, 9.512, 1.864], [8.657, 8.912, 10.539], [9.809, 9.546, 5.683], [2.155, 6.02, 6.372], [1.479, 4.682, 10.125], [2.507, 2.156, 6.523], [7.684, 7.387, 8.04], [9.806, 0.809, 0.694], [6.427, 9.32, 5.476], [0.521, 4.096, 7.604], [3.309, 2.264, 3.891], [2.79, 6.393, 3.621], [4.026, 9.138, 9.828], [3.001, 1.021, 1.439], [4.56, 6.629, 8.072], [9.358, 5.668, 9.07], [0.695, 1.976, 2.705], [9.193, 0.448, 3.572], [6.459, 9.76, 8.593], [3.426, 3.926, 8.182], [1.024, 9.642, 9.866], [0.773, 4.351, 4.794], [4.182, 8.008, 5.342], [5.95, 3.694, 4.117], [4.397, 5.055, 5.809], [1.31, 0.256, 4.836]], "O": [[9.04, 7.838, 2.546], [2.166, 7.448, 8.857], [7.788, 0.969, 6.484], [1.713, 9.317, 7.119], [6.837, 7.337, 0.672], [3.836, 8.619, 2.376], [6.971, 5.325, 2.219], [1.355, 8.044, 4.795], [4.636, 6.184, 1.441], [8.106, 3.129, 7.978], [5.135, 2.732, 1.932], [9.752, 3.321, 10.12], [7.067, 9.317, 2.45], [6.264, 4.978, 10.19], [3.682, 2.92, 10.434], [10.254, 8.116, 8.184], [3.992, 0.173, 5.402], [9.345, 1.027, 8.741]], "Si": [[2.719, 1.169, 5.161], [10.111, 0.63, 5.076], [8.804, 1.795, 7.389], [5.069, 2.349, 3.544], [10.402, 0.579, 2.348], [8.274, 5.681, 5.425], [3.588, 5.394, 7.27], [7.604, 8.69, 9.113], [1.008, 2.454, 7.313], [10.257, 1.789, 9.881], [7.354, 4.066, 3.182], [2.772, 7.158, 5.154], [6.155, 5.86, 0.973], [5.166, 10.482, 9.457], [2.459, 3.413, 9.514], [10.545, 4.49, 9.234], [3.993, 2.41, 7.482], [0.928, 9.361, 5.694], [1.157, 8.688, 8.518], [7.905, 8.288, 1.454], [10.21, 9.716, 0.291], [3.468, 7.0, 2.187], [2.292, 2.325, 2.39], [3.746, 7.748, 8.958], [5.772, 4.059, 5.777], [4.426, 1.804, 0.781], [1.542, 5.245, 1.182], [0.58, 5.174, 6.265], [9.317, 6.863, 7.86]], "Zr": [[7.255, 1.075, 2.049], [4.985, 9.515, 4.03], [10.175, 3.83, 3.086], [5.89, 0.48, 6.686], [8.192, 8.983, 4.459], [0.547, 7.341, 2.72], [2.58, 9.628, 0.859], [5.96, 7.305, 6.266], [7.453, 4.879, 8.591], [2.761, 4.434, 4.385]]}}, "run_times": ["melt and quench on the learned potential PET-MAD-S 1.6 (with VASP's single points, to correct its pressure), 6 runs (97 to 102 atoms): 5,364 to 7,292 s each on 4 vCPUs (AMD EPYC).", "r²SCAN+rVV10 relaxation in VASP, 6 runs (97 to 102 atoms): 173 to 358 s each on 16 vCPUs (AMD EPYC, Intel Xeon).", "r²SCAN response to a field in VASP, 4 runs (97 to 102 atoms): 667 to 1,352 s each on 16 vCPUs (AMD EPYC, Intel Xeon).", "r²SCAN+rVV10 force constants in VASP, 4 runs (97 to 102 atoms): 230 to 711 s each on 16 vCPUs (AMD EPYC).", "r²SCAN+rVV10 elastic constants in VASP, 6 runs (97 to 102 atoms): 410 to 778 s each on 16 vCPUs (AMD EPYC, Intel Xeon).", "HSE06 levels in VASP, 4 runs (97 to 102 atoms): 79 to 149 s each on 16 vCPUs (AMD EPYC, Intel Xeon).", "r²SCAN optical spectrum in VASP, 4 runs (97 to 102 atoms): 312 to 425 s each on 16 vCPUs (AMD EPYC)."]}